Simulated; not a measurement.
{"formula": "Mg4IrPt3", "space_group": "P4/mmm", "property": "optical response and colour of a metal", "method": {"name": "r²SCAN", "program": "dft", "known_error": "In our tests on 21 metals, its reflectance near 633 nm missed the measured one by 4 percentage points in the median, but by 19 to 28 in copper, TiN and AuAl₂, and in an earlier test by 38 in VN."}, "notes": ["The spectrum is that of independent particles, without local fields or spin–orbit coupling. The free electrons' damping isn't calculated, but taken as 0.1 eV. The transitions between bands are smeared by 0.1 eV, and their lifetimes, which would smooth peaks and dips, are left out.", "A reflectance is a flat surface's at normal incidence, and the colour is that of its mirror reflection in daylight. They and ε are means over polarisations. The film is free-standing and has that mean ε, and the sunlight is AM1.5G. The sphere is far smaller than the wavelength, and a value for a range is a mean over photon energy.", "The lowest plasmon is taken as the first energy at which ε₁ rises through zero with an ε₂ under 2, or under 5 if that zero is sharp. The strongest peak of energy loss can lie far higher. Over 8 eV ε₁ often grazes zero, so the plasmon can be many eV wide, and another zero could have counted. Its energy hasn't been tested against measurement."], "caution": "The crystal's structure or ground state is in some doubt; see the notes after the results.", "structure": {"cell": {"a": 3.149, "c": 12.268}, "sites": [["Mg", "2g", 0, 0, 0.1205], ["Mg", "2g", 0, 0, 0.3739], ["Ir", "1c", 0.5, 0.5, 0], ["Pt", "1d", 0.5, 0.5, 0.5], ["Pt", "2h", 0.5, 0.5, 0.2488]], "relaxed_in": "r²SCAN", "starting_structure": "a calculated one from the Alexandria database"}, "values": {"unscreened_plasma_energy_of_free_electrons_eV": 5.39, "polarisation_of_plasmon_and_onset": "none, as they are those of the mean ε", "lowest_plasmon_eV": 15.88, "interband_onset_eV": null, "reflectance_percent": {"450 nm": 60, "550 nm": 67, "633 nm": 71, "650 nm": 71}, "permittivity_at_633_nm": {"ε1": -14, "ε2": 17}, "interband_ε2": {"0.5 eV": 96, "0.75 eV": 56, "1 eV": 42, "1.25 eV": 32, "1.5 eV": 23, "2 eV": 15, "3 eV": 8.3, "5 eV": 5.1}, "plasmonic_quality_−ε1/ε2_at_633_nm": 0.84, "colour_CIELAB": {"L*": 85, "a*": 2, "b*": 6, "C*": 6}, "sunlight_absorbed_by_an_opaque_piece_percent": 28, "daylight_through_a_10_nm_film_percent": 29, "width_of_hyperbolic_range_eV": 0.0, "absorption_of_a_small_sphere_in_water_um2_per_um3": {"400 to 700 nm": 21, "700 to 1350 nm": 3.4}, "mean_interband_ε2_from_800_to_2500_nm": 46}, "ground_state": {"method": "r²SCAN", "program": "dft", "energy_above_hull_meV_per_atom": 26, "magnetic_order": "none"}, "notes_on_the_results": {"notes": ["The mean ε₁ first rises through zero at 6.94 eV, but with an ε₂ of 2.7 that is too damped to count as a plasmon. With such a loss a zero counts only if its width is under a fifth of its energy, and this one's width is 3.98 eV. The lowest zero that is sharp, or has little loss, is the plasmon at 15.88 eV.", "The mean ε₂ of the transitions between bands is already over 1 at 0.3 eV, the lowest energy that is looked at, so no onset is given. A clear window, in which it stays under 1 just above the plasmon, is looked for only where the plasmon lies under 5 eV.", "The absorption of a small sphere of it in water has no strong, clear peak between 0.5 and 5 eV, but rises to 88 μm² per μm³ by 5 eV. The sphere's plasmon needs ε₁ near −3.5 and a small ε₂.", "From 6.90 eV to 7.01 eV, ε₁ is negative for one polarisation and positive for another. But to count as hyperbolic it has to be larger in size than ε₂ in both, and no such range is 0.05 eV wide. Within that stretch it comes nearest at 6.96 eV, where ε is 0.09 + 2.7i across c and −0.07 + 2.8i along c.", "The remaining notes are on the crystal's structure and ground state.", "Another structure of this formula, one built by analogy with a form of Li₃Mg₄Ir, in space group P4/mmm too but with its atoms arranged differently, lies 13 meV per atom below the crystal."]}, "run_times": {"this_property": ["r²SCAN single point with independent-particle optics (8 atoms, 484 k-points, 242-point k-mesh for the optics, 116 bands, k·p interpolation between the k-points): 83 s on 4 vCPUs (AMD EPYC)."]}}